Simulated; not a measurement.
{"formula": "Tl2LaCu3F12", "space_group": "P-1", "property": "relaxed structure and formation energy", "method": {"name": "r²SCAN+U (U = 3 eV on Cu)", "program": "our DFT code", "known_error": "On oxides, oxysalts and halides of mono- and divalent Cu in our tests, each left out of the fit of its elements' energies, it missed measured formation enthalpies by 0.02 eV per atom on average. Its competing phases and elements may have used any of our builds. Put on one zero, their energies agreed within 0.13 meV per atom in nine of ten, but about one magnetic run in fifty ended in another state."}, "notes": ["A learned potential took the relaxation's first steps, and DFT finished it. No distortion of lower symmetry was looked for, except any that an order of spins or orbitals brings, so the crystal may be unstable against one.", "The values with spin–orbit coupling rest on a further run, with no atom moved and the spins started along c. All the others leave it out. In our tests on six compounds, our DFT code and VASP differed by 0.01 eV per atom on average in the coupling's effect on the formation energy.", "The hull is built from a list of measured and predicted phases of these elements, in the same method. Most of those were relaxed by a learned potential and then loosely by DFT, which in a few left the potential's cell as it was.", "The energies of the metals with a U, and of O₂, F₂ and Cl₂, each have a shift that is fitted to measured formation enthalpies.", "A label such as Cu1 counts that element's sites, in the structure's order.", "The crystal's structure is within 0.1 Å of space group C2/m.", "Our list of phases has no other structure of this formula, so none was compared.", "In our tests on five chlorides and bromides, the gap in r²SCAN with a U was up to 1.5 eV too narrow. We have tested no fluoride, whose gap may be several eV too narrow.", "r²SCAN+U can choose the wrong magnetic order, or give one to a crystal that really has none.", "Where Cu is beyond divalent, the gap and the moments can be false: r²SCAN with a U gave both to LaCuO₃, whose films are paramagnetic metals (Wang et al., arXiv:2504.07369, 2025).", "With a U, an order of the d orbitals can distort a crystal far more than it really does."], "caution": "Some of these results are doubtful; see the notes after them.", "values": {"formation_energy_eV_per_atom": -2.431, "energy_above_hull_meV_per_atom": 78, "band_gap_eV": 0.88, "gap_is_direct": false, "least_direct_gap_eV": 0.91, "density_g_per_cm3": 6.04, "volume_Å3_per_atom": 14.75, "magnetic_order": "ferrimagnetic", "kind_of_order_is_decided_in_this_method": false, "net_moment_μB_per_formula_unit": 2.0, "formation_energy_with_spin_orbit_eV_per_atom": -2.41, "band_gap_with_spin_orbit_eV": 0.87, "dimensions_of_bonding": 3, "is_polar": false, "nearest_neighbours_Å": {"Cu–F": 1.89, "La–F": 2.5, "Tl–F": 2.57}, "neighbours": {"Tl": "3 F (2 at 2.57 and 1 at 2.59 Å) [TlF₃ trigonal pyramid]", "La": "12 F at 2.50 to 2.73 Å [LaF₁₂ icosahedron]", "Cu1 and Cu2": "6 F (4 at 1.89 to 1.94 and 2 at 2.20 to 2.23 Å) [CuF₆ octahedron, uneven bonds, angles 78 to 102°]", "Cu3": "6 F (2 at 1.89 and 4 at 1.90 Å) [CuF₆ octahedron, angles 84 to 96°]", "F1": "2 Cu at 1.94 Å (146° apart) and 1 La at 2.73 Å", "F2, F3 and F6": "1 Cu at 1.89 to 1.90 Å, 1 La at 2.50 to 2.60 Å and 1 Tl at 2.57 to 2.59 Å", "F4 and F5": "2 Cu (1 at 1.89 to 1.90 and 1 at 2.20 to 2.23 Å) (140 to 142° apart) and 1 La at 2.66 to 2.67 Å"}, "shortest_distances_of_other_pairs_Å": {"La–Cu": 3.38, "Tl–Tl": 3.5, "Cu–Cu": 3.72}, "lowest_mixture_of_other_formulas": [{"formula": "TlCuF3", "space_group": "I4/mcm", "share_of_atoms": 0.37, "formation_energy_eV_per_atom": -1.937, "structure_is_from": "our own calculations"}, {"formula": "CuF2", "space_group": "P2_1/c", "share_of_atoms": 0.278, "formation_energy_eV_per_atom": -1.878, "structure_is_from": "the Materials Project"}, {"formula": "LaF3", "space_group": "P-3c1", "share_of_atoms": 0.222, "formation_energy_eV_per_atom": -4.524, "structure_is_from": "the Materials Project"}, {"formula": "Tl2F5", "space_group": "P6_3mc", "share_of_atoms": 0.13, "formation_energy_eV_per_atom": -2.04, "structure_is_by_analogy": true}], "energy_above_that_mixture_meV_per_atom": 78}, "structure": {"cell": {"a": 6.765, "b": 6.906, "c": 6.917, "alpha": 65.17, "beta": 69.07, "gamma": 68.99}, "sites": [["Tl", "2i", 0.4022, 0.382, 0.3836], ["La", "1a", 0, 0, 0], ["Cu", "1b", 0, 0, 0.5], ["Cu", "1c", 0, 0.5, 0], ["Cu", "1d", 0.5, 0, 0], ["F", "2i", 0.0836, 0.7493, 0.7493], ["F", "2i", 0.1243, 0.1436, 0.59], ["F", "2i", 0.1268, 0.5894, 0.1419], ["F", "2i", 0.2755, 0.2451, 0.8968], ["F", "2i", 0.2778, 0.8924, 0.2418], ["F", "2i", 0.4202, 0.8654, 0.8593]], "relaxed_in": "r²SCAN+U (U = 3 eV on Cu)", "before_relaxation": {"source": "a calculated one from the Alexandria database", "space_group": "R-3m", "cell": {"a": 7.693, "c": 15.973}, "sites": [["Tl", "6c", 0, 0, 0.3891], ["La", "3a", 0, 0, 0], ["Cu", "9d", 0.5, 0, 0.5], ["F", "18h", 0.1184, 0.8816, 0.14], ["F", "18h", 0.1516, 0.8484, 0.7134]]}}, "notes_on_the_results": {"notes": ["The crystal's relaxation began in space group R-3m with 18 atoms in the primitive cell, and didn't keep that symmetry.", "Through its 3 F, Tl shares corners with 3 La and 3 Cu. Through its 12 F, La shares faces with 6 Cu, and corners with 6 Tl. Through its 6 F, each Cu shares faces with 2 La, and corners with 2 Tl and 4 Cu (Cu–F–Cu 140 to 146°).", "The formation energy is relative to hcp Tl, double hcp La, Cu's fitted energy and F₂'s fitted energy.", "The magnetic order is undecided, since the lowest states are too close to rank with confidence.", "The gap depends on the order: in r²SCAN+U and on the same k-points, another state, with opposed spins and no net moment, has a gap that is 0.05 eV wider.", "Occupations of the d shells' natural orbitals, out of 1 for each spin, with U = 3 eV on Cu: Cu2, majority 1.00 × 2, 0.99 × 3 and minority 1.00 × 3, 0.96, 0.23; Cu1, majority 1.00 × 2, 0.99 × 2, 0.98 and minority 1.00 × 3, 0.99, 0.22; Cu3, majority 0.99 × 5 and minority 0.99 × 3, 0.46, 0.43.", "The electrons with a U may settle in several states, and this is the lowest that a search found in this cell. The orbitals with a U have less symmetry than the starting structure, and the atoms were free to follow.", "The band gap is indirect, from the zone-boundary point k = (0, 0.5, 0.5) to the zone-boundary point k = (0.5, 0, 0). Both edges of the gap belong to the minority spin. The least direct gap within one spin lies at the zone-boundary point k = (0, 0.5, 0.5). Here k is in the reciprocal axes of the conventional cell."]}, "run_times": {"relaxation_and_ground_state": ["The learned potential PET-MAD, first guess at the structure, which DFT may not use (18 atoms): 16 s on 4 vCPUs (AMD EPYC).", "Our DFT code, r²SCAN+U single point, 9 runs (18 atoms): from 18 s (5×5×5 k-mesh, light settings) to 34 s (50 k-points, spin-polarised) on 4 vCPUs (Intel Xeon), summing to 3.6 min.", "Our DFT code, r²SCAN+U single point, 25 runs (spin-polarised): from 8 s (18 atoms, 75 k-points, light settings) to 90 s (36 atoms, 108 k-points, light settings) on 16 vCPUs, summing to 12 min.", "Our DFT code, r²SCAN+U search for the lowest filling of the orbitals, 3 runs (18 atoms, spin-polarised, light settings): from 42 s (16 k-points) to 2.0 min (12 k-points) on 4 vCPUs (Intel Xeon), summing to 3.6 min.", "Our DFT code, r²SCAN+U relaxation, 16 runs (spin-polarised): from 25 s (18 atoms, 150 k-points, 2 steps) to 6.2 min (36 atoms, 108 k-points, 12 steps) on 16 vCPUs, summing to 23 min.", "Our DFT code, r²SCAN+U single point with band energies, 4 runs (18 atoms, spin-polarised): from 20 s (48 k-points, bands at 17 k-points) to 43 s (150 k-points, bands at 281 k-points) on 16 vCPUs, summing to 2.2 min.", "Our DFT code, r²SCAN+U+SOC single point with band energies (18 atoms, 48 k-points, bands at 17 k-points): 40 s on 16 vCPUs (AMD EPYC).", "Together these used 11 vCPU-hours."]}}